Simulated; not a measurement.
{"formula": "SrAu2Zn5", "space_group": "Immm", "property": "Mössbauer parameters", "of": {"nucleus": "197Au"}, "method": {"name": "r²SCAN", "program": "dft", "known_error": "Those of linear gold(I) were 11 to 38% too small, and those of square-planar gold(III) up to 1.9 mm/s off, most of all where the measured one is near zero."}, "notes": ["Spin–orbit coupling is left out, which can move the gradients at and beside Au. In our tests it moved some heavy elements' by next to nothing, and Bi's in Bi₂Se₃ by over half.", "The line was fitted to shifts from −1.47 to +2.45 mm/s, so one outside that range may be further off."], "values": {"sites": {"Au": {"isomer_shift_mm_per_s": null, "quadrupole_splitting_mm_per_s": -1.47, "Vzz_1e21_V_per_m2": -13.3, "asymmetry": 0.54, "Vzz_axis": "along c (towards a neighbouring Zn)"}}}, "structure": {"cell": {"a": 4.101, "b": 7.297, "c": 10.159}, "sites": [["Sr", "2a", 0, 0, 0], ["Au", "4j", 0.5, 0, 0.2494], ["Zn", "2d", 0.5, 0, 0.5], ["Zn", "8l", 0, 0.1834, 0.3644]], "relaxed_in": "r²SCAN", "starting_structure": "a calculated one from the Alexandria database"}, "ground_state": {"method": "r²SCAN", "program": "dft", "energy_above_hull_meV_per_atom": 59, "magnetic_order": "none"}, "notes_on_the_results": {"notes": ["The parameters are for atoms at rest. Velocities are for the γ ray of 77.3 keV. The splitting has the sign of eQVzz, for the ground level's tabulated quadrupole moment Q of +547 mb (Stone, IAEA, INDC(NDS)-0833, 2021).", "At Au the isomer shift comes out as +4.86 mm/s.", "By Löwdin's projections in the DFT code, Au's d orbitals hold 9.75 electrons, and dxy + dx²−y² − (dxz + dyz)/2 − dz² is +0.02, with z along the axis of Vzz. These counts move charge from anions to cations, so they compare only between sites with like neighbours, and to about 0.03 electron. A positive imbalance makes Vzz more positive, but uneven p orbitals, which aren't counted, often outweigh it.", "The isomer shift is against a source in Pt, from the density at the nucleus by a straight line that is fitted to the measured shifts of 12 sites. It misses those by nearly a fifth of their range, so the shift isn't given as a value."]}, "run_times": {"this_property": ["r²SCAN single point with electric field gradients (8 atoms, 2,560 k-points): 53 s on 4 vCPUs (Intel Xeon).", "r²SCAN single point with electric field gradients on a coarser k-mesh as a check (8 atoms, 1,536 k-points): 1.8 min on 4 vCPUs (Intel Xeon).", "r²SCAN single point (8 atoms, 576 k-points): 36 s on 4 vCPUs (AMD EPYC).", "Together these used 13 vCPU-minutes."]}}